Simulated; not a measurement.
{"formula": "ZnO", "space_group": "F-43m", "property": "second-order optical susceptibility", "method": {"name": "r²SCAN perturbation theory to third order, for the electrons at low frequency with the ions held", "program": "The DFT code, with our own scripts for the figures over directions", "known_error": "In our tests on CdTe, ZnGeP₂, GaAs and ZnO, whose gaps in r²SCAN are under 1.5 eV, the largest entries were 1.2, 1.2, 1.35 and 3.2 times those measured with infrared light (ZnO's by Zu et al., arXiv:2304.14532), and a smaller entry was far rougher."}, "notes": ["The response has local fields but no excitons, and keeps r²SCAN's own gap, which is about 1.1 eV on its k-mesh, though a mesh can miss the band edges.", "d is half of χ⁽²⁾, in Voigt's notation with x, y and z along a, b and c. Symmetry, and Kleinman's at low frequency, gives the entries that aren't listed, and all change sign in the inverted crystal.", "A powder's d is Kurtz and Perry's root mean square over orientations, which ignores phase matching. The largest d is a size, without its sign.", "A direction in square brackets is a lattice vector's.", "r²SCAN can make the gap of an oxide of Zn far too narrow and the electrons' response too large, as in our tests it made ZnO's d₃₃ three times what Zu et al. (arXiv:2304.14532) measured.", "The remaining notes are on the crystal's structure and ground state.", "A real form can lie above another if it is made at high pressure or temperature. DFT can also misrank two forms, as r²SCAN puts rutile above anatase, and hcp Co above bcc.", "The gap of an oxide of Zn, Cd, In or tetravalent Sn in r²SCAN is often half the real one."], "caution": "The crystal's structure or ground state is in some doubt; see the notes after the results.", "values": {"powder_d_pm_per_V": 17.6, "largest_d_with_pump_and_harmonic_polarised_alike_pm_per_V": 24.0, "light_polarised_for_that_d": "along [111]", "d_pm_per_V": {"d14": -20.8}, "refractive_index": 2.123, "miller_ratio_pm_per_V": 0.408}, "measured": ["Measured on ZnO (hexagonal): refractive index 2.01 (powder, pigment).", "Measured on ZnO (zincite, P63mc): refractive index 2.008 (at 589 nm).", "Measured on ZnO (P63mc): refractive index 2.02 (average, white pigment)."], "structure": {"cell": {"a": 4.553}, "sites": [["Zn", "4a", 0, 0, 0], ["O", "4c", 0.25, 0.25, 0.25]], "relaxed_in": "r²SCAN", "starting_structure": "a calculated one from the Materials Project"}, "ground_state": {"method": "r²SCAN", "program": "dft", "energy_above_hull_meV_per_atom": 9, "magnetic_order": "none"}, "notes_on_the_results": {"notes": ["Miller's ratio is the powder's d over the cube of the mean linear susceptibility. The run bounds its own numerical error at 0.29 pm/V in an entry of d.", "The remaining notes are on the crystal's structure and ground state.", "The crystal lies 9 meV per atom above another structure of this formula, a measured one (COD 2300450) in space group P6_3mc."]}, "run_times": {"this_property": ["r²SCAN DFPT Raman tensors and χ⁽²⁾ with their ground state (2 atoms, 7×7×7 k-mesh, 10×10×10 k-mesh for the field's response in a reduced basis): 85 s on 16 vCPUs (AMD EPYC)."]}}